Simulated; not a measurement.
{"formula": "C10H10ClNO4", "space_group": "P2_1/m", "property": "Bader charges", "method": {"name": "r²SCAN+rVV10, with Bader's analysis of the density", "program": "our DFT code", "known_error": "In our tests on over 100 crystals, our DFT code's and VASP's mean charges of an element differed by 0.01 e in the median, and by about 0.3 e at most, in perchlorates, where our DFT code's match a calculation with all the electrons."}, "notes": ["Sites are numbered by element in the order of the structure's list, and are given only where an element's atoms differ by 0.05 e or more.", "A Bader charge is not an oxidation state: in a salt it's usually smaller, and in an alloy it also counts how the atoms share the space.", "Our own script averages the atoms' charges, and gives any maximum of the density on a bond between two like atoms of a non-metal or metalloid to those atoms.", "The remaining notes are on the crystal's structure and ground state.", "In a crystal of molecules, the gap in r²SCAN+rVV10 was typically 35 to 45% narrower than by G₀W₀ in our tests."], "values": {"mean_charges_e": {"C": 0.36, "H": 0.28, "O": -1.25, "N": -1.2, "Cl": -0.24}, "charges_of_unlike_sites_e": {"C1": 0.26, "C2": 0.04, "C3": 0.0, "C4": 0.02, "C5": -0.04, "C6": 1.7, "H1": 0.48, "H2": 0.66, "H3": 0.12, "H4": 0.11, "H5": 0.09, "H6": 0.53}, "mean_basin_volumes_Å3": {"C": 9.4, "H": 4.2, "O": 16.4, "N": 12.3, "Cl": 30.6}}, "structure": {"cell": {"a": 3.747, "b": 9.277, "c": 14.261, "beta": 90.45}, "sites": [["C", "2e", 0.0415, 0.25, 0.2189], ["C", "2e", 0.7617, 0.25, 0.0406], ["C", "4f", 0.0302, 0.6195, 0.8247], ["C", "4f", 0.1728, 0.6195, 0.9149], ["C", "4f", 0.1954, 0.1777, 0.5645], ["C", "4f", 0.3786, 0.0754, 0.6289], ["H", "2e", -0.0158, 0.25, 0.3615], ["H", "2e", 0.5683, 0.25, 0.7009], ["H", "4f", 0.0295, 0.0186, 0.2104], ["H", "4f", 0.0376, 0.1235, 0.5109], ["H", "4f", 0.232, 0.5185, 0.9495], ["H", "4f", 0.3469, 0.1599, 0.3294], ["O", "4f", 0.344, 0.5561, 0.6122], ["O", "4f", 0.4359, 0.6214, 0.3012], ["N", "2e", 0.187, 0.25, 0.3139], ["Cl", "2e", 0.6011, 0.25, 0.9259]], "relaxed_in": "r²SCAN+rVV10", "starting_structure": "a measured one from the Crystallography Open Database"}, "ground_state": {"method": "r²SCAN+rVV10", "program": "our DFT code", "energy_above_hull_meV_per_atom": 229, "magnetic_order": "none"}, "notes_on_the_results": {"notes": ["The remaining notes are on the crystal's structure and ground state.", "Its volume ends 6% smaller than in the measured structure from which it began. The calculation leaves out thermal and zero-point expansion."]}, "run_times": {"this_property": ["Our DFT code, r²SCAN+rVV10 single point with Bader charges (52 atoms, 84 k-points): 22 s on 16 vCPUs (AMD EPYC)."]}}